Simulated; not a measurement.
{"formula": "CsLaMgBr6", "space_group": "P-31c", "property": "electric field gradients and quadrupole couplings", "method": {"name": "r²SCAN+rVV10", "program": "dft", "known_error": "In our tests on 74 crystals, 83 quadrupole couplings of various elements lay typically 10% from the measured ones, and within 25% four times in five, though small ones can be far off."}, "notes": ["The gradients are for atoms at rest. Vzz is the tensor's principal value of largest size. A coupling is the size of eQVzz/h, for the isotope's tabulated quadrupole moment Q (Stone, IAEA, INDC(NDS)-0833, 2021).", "The remaining notes are on the crystal's structure and ground state.", "The gap of a halide in r²SCAN+rVV10 is typically 25 to 35% too narrow, by our tests."], "structure": {"cell": {"a": 7.308, "c": 15.62}, "sites": [["Cs", "2b", 0, 0, 0], ["La", "2c", "1/3", "2/3", 0.25], ["Mg", "2d", "2/3", "1/3", 0.25], ["Br", "12i", 0.0265, 0.3845, 0.6473]], "relaxed_in": "r²SCAN+rVV10", "starting_structure": "a calculated one from the Alexandria database"}, "values": {"sites": {"Cs": {"Vzz_1e21_V_per_m2": -3.5, "asymmetry": 0.0, "isotope": "133Cs", "quadrupole_coupling_size_MHz": 0.29, "highest_NQR_line_MHz": 0.062}, "La": {"Vzz_1e21_V_per_m2": 3.18, "asymmetry": 0.0, "isotope": "139La", "quadrupole_coupling_size_MHz": 15.9, "highest_NQR_line_MHz": 3.4}, "Mg": {"Vzz_1e21_V_per_m2": -0.182, "asymmetry": 0.0, "isotope": "25Mg", "quadrupole_coupling_size_MHz": 0.876, "highest_NQR_line_MHz": 0.263}, "Br": {"Vzz_1e21_V_per_m2": -8.29, "asymmetry": 0.76, "Vzz_axis": "at 88° to its shortest bond (to Mg)", "isotope": "79Br", "quadrupole_coupling_size_MHz": 61.8, "highest_NQR_line_MHz": 33.8}}}, "ground_state": {"method": "r²SCAN+rVV10", "program": "dft", "energy_above_hull_meV_per_atom": 88, "magnetic_order": "none"}, "notes_on_the_results": {"notes": ["By Löwdin's projections, Br's p orbital along the axis of Vzz holds 1.89 electrons, and the two across it 1.81 each on average. These counts move charge from anions to cations, so they compare only between sites with like neighbours, and to about 0.03 electron. In our tests an imbalance of under 0.2 electron followed the gradient poorly."]}, "run_times": {"this_property": ["r²SCAN+rVV10 single point with electric field gradients (18 atoms, 75 k-points): 7 s on 16 vCPUs (AMD EPYC).", "r²SCAN+rVV10 single point (18 atoms, 75 k-points): 15 s on 16 vCPUs (Intel Xeon).", "Together these used 5.9 vCPU-minutes."]}}